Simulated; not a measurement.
{"formula": "CePt3Al2", "space_group": "P6/mmm", "property": "magnetic moments under pressure", "method": {"name": "r²SCAN, from cells of slightly less and more volume with the shape and atoms relaxed, at 0 K", "program": "dft", "known_error": "In our tests of r²SCAN on three strongly magnetic metals, the net moment's fall with pressure was within 12% of the measured one in two of them, but three times too small in YFe₂, and in 29 crystals whose d ln m/d ln V was 1 or more, another meta-GGA found no magnetic order in half, and typically differed by a factor of two in the rest."}, "notes": ["The values leave out spin–orbit coupling.", "The remaining notes are on the crystal's structure and ground state.", "A real form can lie above another if it is made at high pressure or temperature. DFT can also misrank two forms, as r²SCAN puts rutile above anatase, and hcp Co above bcc.", "r²SCAN leaves the 4f electron of trivalent Ce at the Fermi level, which can make an insulator a metal. A partly filled 4f shell has several states in r²SCAN, and a calculation can end in one that is up to 0.1 eV per atom above the lowest.", "r²SCAN can give a metal moments that are too large, or that the real one lacks, and can choose the wrong order."], "caution": "Some of these results are doubtful; see the notes after them.", "structure": {"cell": {"a": 5.606, "c": 3.959}, "sites": [["Ce", "1a", 0, 0, 0], ["Pt", "3g", 0.5, 0, 0.5], ["Al", "2c", "1/3", "2/3", 0]], "relaxed_in": "r²SCAN", "starting_structure": "a measured one from the Crystallography Open Database"}, "values": {"log_moment_slope_with_log_volume": null, "hydrostatic_bulk_modulus_GPa": null}, "ground_state": {"method": "r²SCAN", "program": "dft", "energy_above_hull_meV_per_atom": 17, "magnetic_order": "antiferromagnetic", "kind_of_order_is_decided_in_this_method": false}, "notes_on_the_results": {"notes": ["Under pressure the energy jumps in a strained cell, as it does where the electrons end in another state, so no slope is given.", "Its elastic constants didn't settle whether the structure is mechanically stable, and these results are for it with its symmetry kept.", "The remaining notes are on the crystal's structure and ground state.", "The crystal lies 17 meV per atom above another structure of this formula, one from our own calculations in space group P-3m1.", "The magnetic order is undecided, since the states that were compared may fill their orbitals differently.", "Spin–orbit coupling takes the ground state's density of states at the Fermi level from 0.35 to 0.55 per eV per atom. So large a change may come from a sharp peak, and is then unreliable."]}, "run_times": {"this_property": ["r²SCAN relaxation in a fixed cell, 3 runs (12 atoms, 420 k-points, spin-polarised): from 2.3 min (2 steps) to 12 min (3 steps) on 16 vCPUs (AMD EPYC), summing to 23 min.", "r²SCAN relaxation in a fixed cell, with its SCF unconverged (12 atoms, 420 k-points, spin-polarised): 3.0 min on 16 vCPUs (AMD EPYC).", "Together these used 7.0 vCPU-hours."]}}